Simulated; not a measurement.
{"formula": "Cs2HgSn3Se8", "space_group": "P2_12_12_1", "property": "relaxed structure and ground state", "method": {"name": "MS2", "program": "VASP 6.6.1", "in_general": "The crystal is relaxed with density functional theory in VASP, a plane-wave PAW code, using MS2, a meta-GGA functional, with spin. DFT starts from a learned potential's guess (PET-MAD or PET-OMat) where that lies near the starting structure, and from the starting structure too where the guess goes far. A few collinear magnetic orders are tried wherever a moment survives, and the relaxation keeps the starting symmetry unless such an order lowers it. All this is at 0 K, for perfectly ordered crystals, without zero-point energy, spin–orbit coupling, a Hubbard U or long-range dispersion forces. VASP gives the energies, forces and stresses, and our own optimiser moves the atoms and the cell, with the stress corrected for the finite cutoff. In our tests, runs on one structure settled in states up to 0.17 eV per atom apart, and volumes were up to 8% too small."}, "values": {"volume_Å3_per_atom": 35.35, "density_g_per_cm3": 4.88, "formation_energy_eV_per_atom": -0.643, "band_gap_eV": 1.42, "least_direct_gap_eV": 1.42, "magnetic_order": "none"}, "structure": {"cell": {"a": 8.064, "b": 13.091, "c": 18.751}, "sites": [["Cs", "4a", 0.2336, 0.1962, 0.1595], ["Cs", "4a", 0.2478, 0.1255, 0.55], ["Hg", "4a", 0.0189, 0.9987, 0.3479], ["Sn", "4a", 0.0107, 0.4795, 0.6527], ["Sn", "4a", 0.2305, 0.4297, 0.9848], ["Sn", "4a", 0.236, 0.4481, 0.3215], ["Se", "4a", 0.0033, 0.113, 0.9506], ["Se", "4a", 0.0087, 0.1039, 0.739], ["Se", "4a", 0.0286, 0.8816, 0.2301], ["Se", "4a", 0.0357, 0.8722, 0.4593], ["Se", "4a", 0.233, 0.6289, 0.1586], ["Se", "4a", 0.2351, 0.6215, 0.9513], ["Se", "4a", 0.2377, 0.863, 0.852], ["Se", "4a", 0.2434, 0.6394, 0.356]], "relaxed_in": "MS2", "starting_structure": "a measured one from the Crystallography Open Database", "before_relaxation": {"space_group": "P2_12_12_1", "cell": {"a": 7.92, "b": 12.666, "c": 18.538}, "sites": [["Cs", "4a", 0.2402, 0.1832, 0.1584], ["Cs", "4a", 0.2488, 0.1242, 0.5498], ["Hg", "4a", 0.0189, 0.9973, 0.3472], ["Sn", "4a", 0.01, 0.4798, 0.6531], ["Sn", "4a", 0.2326, 0.4255, 0.9847], ["Sn", "4a", 0.2382, 0.4464, 0.3223], ["Se", "4a", 0.0059, 0.1164, 0.9496], ["Se", "4a", 0.0127, 0.1059, 0.7381], ["Se", "4a", 0.027, 0.8781, 0.2291], ["Se", "4a", 0.0354, 0.8682, 0.4592], ["Se", "4a", 0.2345, 0.6315, 0.1593], ["Se", "4a", 0.2362, 0.6218, 0.9526], ["Se", "4a", 0.2376, 0.8602, 0.8518], ["Se", "4a", 0.2431, 0.6429, 0.3557]]}}, "measured": ["Measured at an unlisted temperature: a = 7.920 Å, b = 12.666 Å and c = 18.538 Å (Morris et al., Chemistry of Materials, 2013; COD 4001815). The relaxed volume is 6.4% larger. In the measured cell, the relaxed fractional coordinates put every atom within 0.18 Å of its measured place. One Cs atom's nearest Cs in the measured crystal lies at 4.38 Å, and in the relaxed one those two lie 4.69 Å apart. Either the calculation or the measurement may be at fault, since published coordinates are often much less sure than the cell."], "notes_on_the_results": {"notes": ["Relaxed Cs₂HgSn₃Se₈: space group P2_12_12_1, 56 atoms in the primitive cell, 35.35 Å³ per atom, 4.88 g/cm³", "Neighbours: Cs1 has 9 Se at 3.70 to 4.47 Å, 1 Hg at 4.46 Å and 2 Sn at 4.48 Å [2 more Se at 4.63 to 4.69 Å]. Cs2 has 9 Se at 3.72 to 4.17 Å. Hg has 4 Se (1 at 2.65, 2 at 2.67 and 1 at 2.69 Å) [HgSe₄ tetrahedron, angles 97 to 118°]. Sn1, Sn2 and Sn3 have 4 Se at 2.50 to 2.61 Å [SnSe₄ tetrahedron, angles 96 to 118°]. Se1 and Se6 have 2 Sn at 2.57 to 2.61 Å (84 to 100° apart) and 3 Cs at 3.80 to 4.47 Å. Se2 and Se8 have 2 Sn at 2.57 to 2.61 Å (84 to 97° apart) and 2 Cs at 3.92 to 4.29 Å. Se3 and Se7 have 1 Sn at 2.50 to 2.52 Å, 1 Hg at 2.67 to 2.69 Å (Sn–Se–Hg 95 to 100°) and 2 Cs at 3.70 to 3.83 Å. Se4 has 1 Sn at 2.51 Å, 1 Hg at 2.67 Å (Sn–Se–Hg 96°) and 3 Cs (1 at 3.87, 1 at 4.10 and 1 at 4.28 Å). Se5 has 1 Sn at 2.51 Å, 1 Hg at 2.65 Å (Sn–Se–Hg 105°) and 1 Cs at 3.81 Å. The shortest Sn–Sn distance is 3.47 Å and Hg–Sn 3.84 Å.", "Formation energy: −0.643 eV per atom, from bcc Cs (space group Im-3m), solid Hg (space group R-3m), white Sn (space group I4_1/amd; MS2 puts this form 101 meV per atom lower than grey Sn) and trigonal Se (space group P3_121).", "Magnetism: no moments survive from a start with parallel spins.", "Band gap (MS2): 1.42 eV, direct, at Γ. The valence bands are as high at a point near k = (0, 0.22, 0), to within 0.01 eV. Here k is in the reciprocal axes of the conventional cell."]}, "run_times": {"this_calculation": ["The learned potential PET-MAD, first guess at the structure, which DFT may not use (56 atoms): 12 s on 4 vCPUs (AMD EPYC).", "VASP, MS2 single point (56 atoms, 4 k-points, spin-polarised, light settings): 39 min on 16 vCPUs (AMD EPYC).", "The learned potential PET-OMat, finite-difference Hessian to precondition DFT's relaxation, 3 runs (56 atoms): 19 to 26 s each on 4 vCPUs, summing to 67 s.", "VASP, MS2 relaxation, 2 runs (56 atoms, 4 k-points): 47 min (3 steps) and 2.0 h (6 steps) on 16 vCPUs.", "VASP, MS2 relaxation (56 atoms, 12 k-points, 3 steps): 77 min on 32 vCPUs (AMD EPYC).", "VASP, MS2 single point with band energies (56 atoms, 6 k-points, bands at 50 k-points): 3.2 h on 16 vCPUs (Intel Xeon).", "Together these used 148 vCPU-hours."]}}